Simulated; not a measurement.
{"title": "Selective deposition: the packing of a layer of Et₂S₂ [diethyl disulfide] on bare W(110)", "series": [{"series": "Selective deposition: a layer of Et₂S₂ [diethyl disulfide] on each surface", "what_changes": "the surface"}, {"series": "Selective deposition: a layer of each inhibitor on bare W(110)", "what_changes": "the inhibitor"}], "layer": "a layer of C₂H₅S from Et₂S₂, held by S–W bonds", "equation": "Et₂S₂ → 2 C₂H₅S*", "notation": "A star marks what is bound to the surface. Each molecule leaves two like fragments, and the spacings and charges are those of one.", "method": {"slab": "The slab was cut from the bulk crystal, with 4 atomic layers. The lowest 2 are held at the bulk's places. Its pattern was then repeated in a wider cell. For this record DFT relaxed all but the 42 held atoms of the slab's 84 (W₈₄), in a periodic cell of 12.94 by 12.94 Å at 118° (1.48 nm²) that is 25 Å high.", "dft": "Plane-wave PAW DFT, with a cutoff of 510 eV (around which the plane waves fade out), a 2×2 mesh of k-points shifted from Γ by 0.5 and 0.5 of a step, Gaussian smearing of 0.2 eV and a dipole correction. Each gas is one molecule in a box, at the same cutoff. Structures were converged on r²SCAN+rVV10's own forces, nearly always to 0.04 eV/Å, and to 0.1 unless a doubt says otherwise, by our optimiser, in which a learned potential only chooses the next point. Each energy is then a single point with a search for lower electronic states, magnetic ones included. The values in optB88-vdW, rev-vdW-DF2 and RPBE are such single points on r²SCAN+rVV10's structures, and not those methods' own minima or saddles. RPBE has no dispersion term, so can put a state that dispersion binds, as it does a large adsorbed molecule, far too high.", "form": "Its form is the product of a first reaction on the clean face: scission of its S–S bond. Our rule on r²SCAN+rVV10's rates picked it as the likeliest to last, of the forms that were calculated.", "search": "Molecules were added one at a time, from 501 starts in all, which the potential PET-MAD (PET-MAD-S 1.6, learned from r²SCAN without spin), with D3(BJ) added, relaxed and ranked. The molecules could change their sites, and evenly spaced starts were tried too. The best were also annealed from 450 K with a second learned potential. At each listed coverage DFT took a few steps from the best few of each search, and relaxed the lowest. A lower packing may exist.", "lower_forms": "In r²SCAN+rVV10, the search for a precursor's reactions on this layer found the layer with a hole 0.16 eV lower. In r²SCAN+rVV10, the search for another inhibitor's layer, of the same fragments, found the cell with 2 molecules 0.06 eV lower, the cell with 3 molecules 0.03 eV lower, the cell with 4 molecules 0.18 eV lower and the cell with 5 molecules 0.16 eV lower. DFT relaxed each such form, in which molecules or protons have moved. The energies below are the lowest forms', but the structures, their other properties and the run times are the first search's. RPBE wasn't run on all those forms, so some energies lack it."}, "known_errors": ["This method's transition states missed our check against measurements: r²SCAN+rVV10 put 18 of 19, mostly of small molecules on silicon and metals, lower against the gas than experiments do, and was off by 0.38 eV on average (76% of their mean size, or 3.7 decades in a rate at 250 °C), and rev-vdW-DF2 by 0.30 eV (59%). A second check judged r²SCAN+rVV10's mean errors by pass marks that we fixed beforehand. Its measurements are mostly of small molecules, and its desorptions mostly of weakly bound ones, near 200 K. The 55 free-energy barriers to desorption from metals were 22% off, mostly too high, which passes, but is no better than guessing one value for all (rev-vdW-DF2 was 30% off, mostly too low, and misses). Without Au and Ag r²SCAN+rVV10's error is 32%, which would miss. The 31 on bare oxides and graphite were 18% off, which passes (rev-vdW-DF2 was 29% off, and misses). The 20 prefactors of desorption were 1.5 decades off, mostly too high, which only just passes, but is no better than guessing one value for all. The 16 free-energy barriers to a first reaction on metals were 26% off, mostly too low, which misses (rev-vdW-DF2 was 26% off, mostly too low, and misses). The 14 free-energy barriers to a layer's decomposition on metals were 51% off, mostly too high, which misses, and is no better than guessing one value for all (rev-vdW-DF2 was 50% off, and misses). The worst was four times too high, in a perfect layer that left its fragments no free site, and 3 more layers gave no value. The 10 chances that a precursor reacts at a collision were 4.2 decades off, too high in 8, which misses, and is no better than guessing one value for all (rev-vdW-DF2 was 4.0 decades off, too high in 8, and misses). About half of those references are our estimates from the dose that saturates a face, whereas the calculation is for its best site. The 12 chances that H₂ or CH₄ reacts at a collision with a metal were 1.6 decades off, too high in 12, which passes (rev-vdW-DF2 was 1.0 decades off, too high in 10, and passes). The 43 full layers' densities were 27% off, which misses. On metals the outcome was right for 42 of 43 molecules that react on heating, and 18 of 27 that leave whole, which misses. Another 5 of its slowest cases hadn't ended. No rate was checked for a precursor of Mo, Ru or Hf, on a native oxide, or for any precursor on a layer.", "Of 30 random early layers that were searched again, twice as hard and from another seed, 28 (nine on conductors) were compared in r²SCAN+rVV10, as the other two had since been given another form. The full layer's count changed in 10 (36%), by one molecule in seven and by two in three, so its density is rough. At the same coverage the mean energy of adding moved by 0.05 eV on average (4% of its mean size), either way. The first molecule's moved by over 0.1 eV in five, and by 0.69 eV (32%) at most.", "Every molecule takes one form, that of the first on the clean face, and counts only if it lies about as close to the face as that. Later reactions, such as further bonds to the face or cross-links, are left out, as are the barriers to adding each molecule. The cell holds a whole number of molecules, so the density comes in steps of 0.67 per nm². A real layer has disorder and gaps that so small a cell can't show.", "Energies are electronic ones, extrapolated to no smearing, with no zero-point, thermal or entropy terms and no spin–orbit coupling. They hold for this slab and coverage, and the slab's size wasn't varied for this case.", "These are calculated steps on ideal slabs, and no forecast of whether or where a film grows, even where the methods agree. A rule that we built on such steps called 22 of 50 published cases of selective deposition rightly (44%), where always saying “no selectivity” gets 25."], "coverages": {"about": "An energy of adding is the equation's, for each molecule that was added since the row before, and is negative where that is favourable. Heights are those of each molecule's top atom above the clean face's four highest heavy atoms. The hidden share and the widest opening (a circle's diameter) are of the molecules' van der Waals spheres, seen from straight above. The spacing is the mean distance to the nearest molecule's foot. Charges are Bader's, for each molecule's largest fragment. All but the energies are r²SCAN+rVV10's.", "in_order": [{"molecules": 0, "per_nm2": 0.0, "dipole_e_Å": 0.07, "work_function_eV": 4.96}, {"molecules": 1, "per_nm2": 0.7, "energy_of_adding_eV": {"r²SCAN+rVV10": -5.58, "rev-vdW-DF2": -5.04, "optB88-vdW": -4.94, "RPBE": -3.64}, "bonds_to_the_face": {"S–W": {"for_each_molecule": 6.0, "mean_Å": 2.43}}, "heights_Å": [4.9], "spacing_Å": 5.5, "hidden_share": 0.27, "widest_opening_Å": 8.9, "charge_e": -0.61, "dipole_e_Å": 1.01, "work_function_eV": 3.81}, {"molecules": 2, "per_nm2": 1.3, "bonds_to_the_face": {"S–W": {"for_each_molecule": 6.0, "mean_Å": 2.44}}, "heights_Å": [4.9, 5.0], "spacing_Å": 4.9, "hidden_share": 0.54, "widest_opening_Å": 4.5, "charge_e": -0.66, "dipole_e_Å": 1.55, "work_function_eV": 3.15}, {"molecules": 3, "per_nm2": 2.0, "bonds_to_the_face": {"S–W": {"for_each_molecule": 5.7, "mean_Å": 2.46}}, "heights_Å": [4.8, 4.9, 5.0], "spacing_Å": 4.0, "hidden_share": 0.81, "widest_opening_Å": 2.0, "charge_e": -0.65, "dipole_e_Å": 1.72, "work_function_eV": 2.95}, {"molecules": 4, "per_nm2": 2.7, "is": "the full layer", "bonds_to_the_face": {"S–W": {"for_each_molecule": 5.8, "mean_Å": 2.48}}, "heights_Å": [4.9, 5.0, 5.5, 5.6], "spacing_Å": 3.5, "hidden_share": 0.93, "widest_opening_Å": 1.1, "charge_e": -0.64, "dipole_e_Å": 1.9, "work_function_eV": 2.73}, {"molecules": 5, "per_nm2": 3.4, "is": "one more than the full layer", "bonds_to_the_face": {"S–W": {"for_each_molecule": 5.0, "mean_Å": 2.46}}, "heights_Å": [5.5, 5.6, 5.6, 5.6, 5.7], "spacing_Å": 3.4, "hidden_share": 0.99, "widest_opening_Å": 0.5, "charge_e": -0.6, "dipole_e_Å": 1.93, "work_function_eV": 2.69}]}, "full_layer": {"criterion": "By our own criterion the layer is full once further molecules would each gain over 2.1 eV less than the first, on average. That includes 0.1 eV, as its first molecule lies deeper than in the separate calculation on the clean face. The rest is, roughly and within bounds of our own, how much more weakly a molecule could bind and still be taken up and stay at 200 °C.", "molecules": 4, "per_nm2": 2.7, "count_by_each_method_among_the_listed_coverages": {"r²SCAN+rVV10": 4, "rev-vdW-DF2": 4, "optB88-vdW": 4, "RPBE": 4}}, "values": [{"quantity": "the energy of adding the first molecule", "eV": {"r²SCAN+rVV10": -5.58, "rev-vdW-DF2": -5.04, "optB88-vdW": -4.94, "RPBE": -3.64}, "agreement": "The slab's 3 methods with dispersion agree on the sign, and span 0.64 eV, or 11% of r²SCAN+rVV10's value. RPBE, without dispersion, has the same sign as r²SCAN+rVV10."}, {"quantity": "the mean energy of adding a molecule, up to the full layer", "eV": {"r²SCAN+rVV10": -5.18, "rev-vdW-DF2": -4.72, "optB88-vdW": -4.71, "RPBE": -2.93}, "agreement": "The slab's 3 methods with dispersion agree on the sign, and span 0.47 eV, or 9% of r²SCAN+rVV10's value. RPBE, without dispersion, has the same sign as r²SCAN+rVV10."}], "notes": ["On a 3×3 mesh of k-points, r²SCAN+rVV10 moves the first molecule's energy by -0.15 eV (3%).", "On a 3×3 mesh of k-points, r²SCAN+rVV10 moves the full layer's mean energy by -0.03 eV (1%)."], "structure": {"about": "The full layer as r²SCAN+rVV10 relaxed it, in Å, without the hydrogens on carbon. The vacuum lies along +z.", "cell_in_the_plane": [[12.94, 0.0], [-5.99, 11.47]], "molecules": ["C 2.56 9.94 16.57; C 1.27 10.65 16.22; S 0.98 10.52 14.39; S 11.06 3.04 14.47; C 10.34 2.18 15.97; C 10.88 2.78 17.25", "C 7.32 4.06 16.81; C 6.06 3.70 16.05; S 6.42 2.42 14.76; S 6.01 6.91 14.36; C 6.13 7.25 16.20; C 7.56 7.53 16.59", "C 2.87 5.93 16.54; C 1.42 5.81 16.16; S 1.23 5.14 14.43; S 3.45 -0.09 14.39; C 3.72 0.45 16.17; C 2.99 1.74 16.44", "C -1.94 7.94 17.42; C -2.06 8.53 16.03; S -1.69 7.22 14.76; S -0.79 -1.22 14.52; C -0.05 -0.27 15.97; C -0.67 -0.61 17.31"], "atoms_of_the_face_that_they_are_bonded_to": "W 2.34 3.82 12.67; W 2.13 6.58 12.66; W -0.61 8.17 12.72; W -0.79 10.91 12.75; W 5.05 2.24 12.73; W 4.82 4.94 12.64; W 4.57 7.64 12.60; W 1.92 9.23 12.61; W 7.78 0.57 12.67; W 7.53 3.28 12.70; W 7.38 5.99 12.62; W 4.46 10.38 12.68; W 10.22 1.62 12.62; W 10.06 4.36 12.66; W -3.06 7.06 12.72; W 7.12 8.72 12.79; W 0.01 0.02 12.59; W -0.20 2.68 12.66; W -0.36 5.43 12.62; W -3.34 9.78 12.67; W 2.49 1.13 12.61"}, "run_times": ["search for a layer's packing with the learned potential PET-MAD and D3(BJ), 6 runs (100 to 180 atoms): 246 to 712 s each on 32 vCPUs (AMD EPYC).", "r²SCAN+rVV10 relaxation, with the learned potential PET-MAD choosing the steps, 3 runs (84 to 132 atoms): 91 to 362 s each on 16 vCPUs (AMD EPYC).", "r²SCAN+rVV10 single point, with a search for lower electronic states, 10 runs (84 to 164 atoms): 672 to 2,678 s each on 16 vCPUs (AMD EPYC, Intel Xeon).", "anneals by molecular dynamics, and relaxations with a learned potential, and not DFT, 5 runs (100 to 164 atoms): 33 to 139 s each on one shared H100.", "r²SCAN+rVV10 start of a relaxation, with the learned potential PET-MAD choosing the steps, 25 runs (100 to 164 atoms): 132 to 873 s each on 16 vCPUs (AMD EPYC, Intel Xeon).", "r²SCAN+rVV10 relaxation of a molecule in the DFT code, with the learned potential PET-MAD choosing the steps (16 atoms): 74 s on 8 vCPUs (Intel Xeon).", "r²SCAN+rVV10 single point of a molecule in the DFT code, with a search for lower electronic states (16 atoms): 91 s on 8 vCPUs (Intel Xeon).", "search for a layer's weakest molecule with the learned potential PET-MAD and D3(BJ) (148 atoms): 107 s on 16 vCPUs (AMD EPYC).", "rev-vdW-DF2 single point, with a search for lower electronic states, 7 runs (84 to 164 atoms): 381 to 2,156 s each on 16 vCPUs (AMD EPYC, Intel Xeon).", "optB88-vdW single point, with a search for lower electronic states, 7 runs (84 to 164 atoms): 341 to 1,350 s each on 16 vCPUs (AMD EPYC, Intel Xeon).", "RPBE single point, with a search for lower electronic states, 7 runs (84 to 164 atoms): 415 to 1,399 s each on 16 vCPUs (AMD EPYC, Intel Xeon).", "rev-vdW-DF2 single point of a molecule in the DFT code, with a search for lower electronic states (16 atoms): 29 s on 8 vCPUs (AMD EPYC).", "optB88-vdW single point of a molecule in the DFT code, with a search for lower electronic states (16 atoms): 31 s on 8 vCPUs (AMD EPYC).", "RPBE single point of a molecule in the DFT code, with a search for lower electronic states (16 atoms): 14 s on 8 vCPUs (AMD EPYC).", "r²SCAN+rVV10 single point, with a search for lower electronic states (148 atoms): 518 s on 32 vCPUs (AMD EPYC)."]}